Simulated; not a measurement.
{"step": "MoH2Cp2* → MoH2(cyclo[CCHCHCHCH])(Cp)* + H*", "abbreviations": {"Cp": "cyclopentadienyl, C5H5"}, "face": "tetragonal MoSi₂(112)", "about": "Part of a network of reactions for the thermal atomic layer deposition of MoSi2 on itself. The slab was cut from the crystal at rev-vdW-DF2's lattice (a = 3.215, c = 7.867 Å), and is 8.3 Å thick, with its lowest 57% of atoms held and Si outermost. In rev-vdW-DF2 it had the lowest surface energy of 19 endings of 9 low-index faces that aren't polar, each in its smallest cell, at chemical potentials midway between those of the film's equilibria with its two neighbouring solids. In rev-vdW-DF2's tests of this slab with Cl, CO and an adatom, a finer k-mesh than the energies' moved an energy of adsorption by up to 0.02 eV (1.8%), a wider cell (where the site was the same) by 0.03 eV (2.3%), and more held layers by 0.09 eV (7.4%), where the percentages are of those energies' mean size. Its outer atoms shift off their symmetric places, in patterns that lie within 0.02 eV a cell of one another. The film is taken to be this form of the crystal, though it may grow in another, or be amorphous.", "method": "Plane-wave PAW DFT in our DFT code. rev-vdW-DF2 made the structures and vibrations, from starts that learned potentials proposed, and r²SCAN+rVV10, optB88-vdW and RPBE are single points on those structures. optB88-vdW is close kin to rev-vdW-DF2, so their agreement shows little, and RPBE has no dispersion, so it binds large fragments too weakly. A star marks what is adsorbed. Each fragment is alone in its cell on a clean face, where a film that grows is crowded and rough. Energies are electronic, with no zero-point energy unless they say so. The slab is Mo32Si80, with its lowest 64 atoms held, in a cell of 1.65 nm² by 27.5 Å, with a dipole correction. Its k-mesh is 2×2 shifted for structures and 2×2 shifted for energies, which are extrapolated from a Gaussian smearing of 0.2 eV. Each energy had a search for lower electronic states. rev-vdW-DF2's also tested for a magnet, and the other methods have spin only where it found one. Wavenumbers are with the slab held still, so by the reduced mass the stretch of a bond to one of its atoms is too low, by up to about half where that atom is much the lighter. Reactants and products are each at their lowest found, and apart, from runs that aren't among those timed here. For a metal complex that any cycle doses, a whole silane, H2, O2, O3 and N2O, that is only among the forms in which it lands from the gas. Free molecules and solids were relaxed in rev-vdW-DF2 too, in cells and meshes of their own, and each method has one cutoff for them and the slab. Atoms count as bonded within 1.22 times the sum of their covalent radii plus 0.1 Å, and hollows of different stacking aren't told apart.", "search": "The learned potential PET-MAD began 18 scans and 40 guesses with the bonds half made, and refined the lowest, which it also tried at 24 other places. Another learned potential climbed from 32 copies of the lowest tops. DFT tried 2 of the lowest paths, and a lower one may exist. Moves between sites and conformers are taken to be faster than the step. One calculator jumped between all these structures, which is the likely cause of any warning on its trajectory's energy.", "known_errors": ["Against 15 barriers of small molecules on Ru, Rh, Ir and NiAl, derived from measurements (three are those of functionals that match molecular beams, one of them RPBE), the mean absolute error was 0.41 eV (46% of the mean size) in rev-vdW-DF2, 0.50 (55%) in r²SCAN+rVV10, 0.35 (39%) in optB88-vdW and 0.16 (18%) in RPBE. On average rev-vdW-DF2 put the 7 from the gas 0.56 eV (77%) too low, the 5 splittings on the surface 0.29 eV (31%) too low and the 3 recombinations 0.28 eV (22%) too high. In rev-vdW-DF2, 29 differences between them of over 0.2 eV (0.87 on average) were 58% off, and 86% had the right sign. So rev-vdW-DF2 missed our pass mark (0.2 eV and 25%, with differences under 50% off and 85% right in sign). RPBE met it. Trends between faces are barely tested. No measured case had a halogen, a precursor or a large ligand, or was on Mo or a silicide.", "In all 26 whole reactions that were checked against tabulated enthalpies (of metal halides, carbonyls and RuO₄), all four methods put the way from the gaseous precursor to the film too far uphill, by a mean 1.6 to 1.9 eV a molecule (47% to 57% of the mean size). Their spread doesn't show this error, and how it's shared among the steps is unknown.", "A random 162 steps were searched again on PET-MAD alone, about three times as hard and from another seed. In rev-vdW-DF2 its top was over 0.1 eV lower (about 14% of a typical barrier) in 24, and that much higher in 11. Only 10 of the lower ones were converged saddles that lead to the products, and those were at most 0.5 eV lower.", "As a test of the program alone, VASP made r²SCAN+rVV10 single points on the same structures for 1099 steps of smaller fragments without spin. Its barriers differed from our DFT code's by a mean 0.004 eV (0.6% of their mean size), and by at most 0.03."], "outcome": "The top is a saddle that was converged on DFT's forces, with a negative curvature along its mode. DFT relaxations from its two sides gave the structures before and after it. Those could stop at 0.05 eV/Å, so either may be a shelf and no true minimum.", "top_above_the_reactants_eV": {"rev-vdW-DF2": 1.29, "r²SCAN+rVV10": 1.29, "optB88-vdW": 1.3, "RPBE": 1.61, "range": "0.32 eV, 23% of their mean size (0.01 eV without RPBE)"}, "top_above_the_free_molecule_eV": {"rev-vdW-DF2": -0.05, "r²SCAN+rVV10": -0.16, "optB88-vdW": -0.1, "RPBE": 1.51, "range": "1.67 eV, 367% of their mean size (0.11 eV without RPBE)", "signs": "differ, but only by RPBE's"}, "reaction_energy_eV": {"rev-vdW-DF2": -1.12, "r²SCAN+rVV10": -1.24, "optB88-vdW": -1.11, "RPBE": -0.62, "range": "0.62 eV, 61% of their mean size (0.13 eV without RPBE)", "signs": "agree"}, "rates": {"about": "By transition-state theory, at kT/h over the highest in free energy of the top and the two sides, with no tunnelling, diffusion or count of equivalent paths. Where two fragments meet, a constant is per site, and is to be multiplied by both coverages. The adsorbate's atoms vibrate harmonically on a rigid slab, with imaginary modes and those under 50 cm⁻¹ raised to that, which understates the entropy of what is loosely bound.", "°C": [200, 300, 400], "forward": {"rev-vdW-DF2_zero_point_change_to_the_top_eV": -0.18, "rev-vdW-DF2_prefactor_over_the_top_at_300_°C_per_s": "1.4e+12", "log10_rate_constant_per_s": {"rev-vdW-DF2": [0.2, 2.4, 3.9], "r²SCAN+rVV10": [0.2, 2.4, 3.9], "optB88-vdW": [0.1, 2.3, 3.8], "RPBE": [-3.1, -0.4, 1.5], "range": [3.3, 2.8, 2.4], "range_without_RPBE": [0.1, 0.1, 0.1]}}, "backward": {"rev-vdW-DF2_zero_point_change_to_the_top_eV": 0.01, "rev-vdW-DF2_prefactor_over_the_top_at_300_°C_per_s": "4.1e+13", "log10_rate_constant_per_s": {"rev-vdW-DF2": [-12.2, -7.7, -4.5], "r²SCAN+rVV10": [-13.5, -8.8, -5.4], "optB88-vdW": [-12.2, -7.7, -4.5], "RPBE": [-10.3, -6.1, -3.1], "range": [3.2, 2.7, 2.3], "range_without_RPBE": [1.3, 1.1, 0.9]}}, "from_the_gas": {"about": "Of an ideal gas that is trapped at every collision, and then either leaves or takes this step, on 15 sites a nm².", "collisions_per_site_and_s_at_10_Pa": [5300.0, 4900.0, 4500.0], "log10_chance_per_collision": {"rev-vdW-DF2": [-3.6, -3.8, -3.9], "r²SCAN+rVV10": [-2.4, -2.8, -3.0], "optB88-vdW": [-3.0, -3.3, -3.5], "RPBE": [-20.2, -17.5, -15.5], "range": [17.8, 14.7, 12.5], "range_without_RPBE": [1.2, 1.0, 0.9]}}}, "in_rev-vdW-DF2": {"apart": {"MoH2Cp2*": "Mo to 1 Si; H to 1 Si", "MoH2(cyclo[CCHCHCHCH])(Cp)*": "Mo to 1 Mo and 2 Si; C to 1 Si (×2); H to 1 Mo; H to 1 Si", "H*": "H to 1 Si"}, "along_the_path": {"before": {"eV_against_the_top_on_the_structures_mesh": -0.16, "parting_C8–H9_Å": 1.18, "bonded": "Mo to 1 Si; C to 1 Si; H to 1 Mo; H to 1 Si"}, "top": {"eV_against_the_top_on_the_structures_mesh": 0.0, "parting_C8–H9_Å": 1.58, "bonded": "Mo to 1 Si; C to 1 Si; H to 1 Mo; H to 1 Si"}, "after": {"eV_against_the_top_on_the_structures_mesh": -0.14, "parting_C8–H9_Å": 2.21, "bonded": "Mo to 1 Si; C to 1 Si; H to 1 Si; H to 1 Mo"}}, "at_the_top": {"bonds_to_the_slab_Å": {"Mo1–Si(s)": [2.48], "C8–Si(s)": [1.98], "H22–Mo(s)": [1.99], "H23–Si(s)": [1.89]}, "own_bonds_Å": {"C2–C4": 1.37, "Mo1–C6": 2.43, "C4–C6": 1.46, "Mo1–C8": 2.34, "C6–C8": 1.45, "Mo1–H9": 1.72, "Mo1–C10": 2.51, "C2–C10": 1.45, "C8–C10": 1.44, "Mo1–C12": 2.31, "Mo1–C14": 2.32, "C12–C14": 1.43, "Mo1–C16": 2.4, "C14–C16": 1.43, "Mo1–C18": 2.41, "C16–C18": 1.41, "Mo1–C20": 2.33, "C12–C20": 1.43, "C18–C20": 1.43, "Mo1–H22": 1.83, "Mo1–H23": 1.71}, "bader_charge_e": -0.7, "bader_charges_e": {"Mo1": 1.16, "C2": -0.04, "C4": -0.04, "C6": -0.16, "C8": -0.66, "C10": -0.16, "C12": -0.14, "C14": -0.12, "C16": -0.11, "C18": -0.1, "C20": -0.13}, "work_function_eV": {"clean": 4.59, "with_it": 3.71}, "d_band_centre_of_the_bonded_atoms_when_clean_eV": -0.27, "largest_move_of_a_slab_atom_Å": 0.78, "wavenumbers_cm-1": "568i 56 65 71 91 123 135 163 191 209 226 246 333 348 360 402 548 565 586 588 636 677 713 736 798 800 811 818 820 827 829 838 860 873 885 901 914 969 990 993 1005 1016 1035 1047 1049 1102 1111 1167 1244 1272 1314 1330 1337 1349 1357 1404 1424 1483 1737 1819 3084 3094 3105 3111 3117 3130 3143 3154 3167", "structure_Å": "Mo1 0.00 0.00 2.18; C2 -2.20 1.13 4.04; H3 -2.82 0.64 4.79; C4 -1.12 1.94 4.27; H5 -0.72 2.24 5.24; C6 -0.50 2.24 2.99; H7 0.28 2.99 2.84; C8 -1.42 1.84 1.94; H9 -0.48 1.07 0.92; C10 -2.30 0.91 2.61; H11 -3.14 0.41 2.12; C12 1.38 -1.81 2.57; H13 1.97 -2.25 1.77; C14 1.79 -0.75 3.44; H15 2.75 -0.24 3.41; C16 0.75 -0.53 4.40; H17 0.77 0.22 5.19; C18 -0.31 -1.41 4.11; H19 -1.26 -1.47 4.64; C20 0.06 -2.19 2.97; H21 -0.54 -2.97 2.51; H22 -0.88 -1.00 0.92; H23 1.37 0.96 1.81; Si(s) 1.29 0.20 0.07; Si(s) -1.85 2.78 0.25; Mo(s) -0.61 -1.16 -1.05"}}, "notes": ["Whatever has over nine atoms other than H is in a wider cell than the rest. Each energy is taken against its own cell's clean slab."], "notes_on_the_results": {"doubts": ["The top moves an atom of the slab by 0.78 Å, so it doesn't simply lie on the face as that was cut."]}, "run_times": ["a search for a fragment's poses with the learned potential PET-MAD (135 atoms): 1,533 s on 16 vCPUs (AMD EPYC).", "a search for a step's saddles with the learned potential PET-MAD (135 atoms): 2,318 s on 16 vCPUs (AMD EPYC).", "rev-vdW-DF2 search for a saddle and its ends in our DFT code, with the learned potential PET-MAD choosing the steps (135 atoms): 2,323 s on 16 vCPUs (Intel Xeon).", "rev-vdW-DF2 relaxation of a slab in our DFT code (112 atoms): 64 s on 16 vCPUs (AMD EPYC).", "rev-vdW-DF2 single point on a slab in our DFT code, with a search for lower electronic states, 3 runs (112 to 135 atoms): 41 to 538 s each on 16 vCPUs (AMD EPYC, Intel Xeon).", "r²SCAN+rVV10 single point on a slab in our DFT code, with a search for lower electronic states, 2 runs (112 to 135 atoms): 113 to 120 s each on 16 vCPUs (AMD EPYC).", "optB88-vdW single point on a slab in our DFT code, with a search for lower electronic states, 2 runs (112 to 135 atoms): 40 to 65 s each on 16 vCPUs (AMD EPYC, Intel Xeon).", "RPBE single point on a slab in our DFT code, with a search for lower electronic states, 2 runs (112 to 135 atoms): 36 to 88 s each on 16 vCPUs (AMD EPYC, Intel Xeon).", "searches for saddles and their ends with a learned potential, and not DFT (135 atoms): 10 s on one shared H100.", "rev-vdW-DF2 force constants of an adsorbate by finite differences in our DFT code, 4 runs (135 atoms): 757 to 3,455 s each on 16 vCPUs (AMD EPYC, Intel Xeon)."]}